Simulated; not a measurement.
{"formula": "Li2UO4", "space_group": "Pnma", "property": "band gap", "method": {"name": "HSE06, without phonons or spin–orbit coupling, but for the values that name the coupling", "program": "dft", "known_error": "In our three tests on gaps that end in an empty f level, HSE06 without spin–orbit coupling lay 0 to 1.1 eV above the measured optical gap."}, "notes": ["HSE06's band edges were sought on its k-mesh, at points where the ground state's bands lie at or near their edges, and where its own levels pointed to a narrower gap. So a place that symmetry doesn't fix is usually taken from those bands, and is only rough.", "The change that spin–orbit coupling makes to the gap is from HSE06 made self-consistent with it.", "Coordinates of k are in the reciprocal axes of the conventional cell."], "values": {"band_gap_eV": 3.97, "gap_type": "indirect", "valence_top_at": "near k = (0.06, 0.37, 0.31)", "conduction_bottom_at": "zone-boundary point k = (0.5, 0.5, 0.5)", "least_direct_gap_eV": 4.04, "least_direct_gap_at": "near k = (0, 0.4, 0.33)", "band_gap_with_spin_orbit_eV": 3.54, "gap_type_with_spin_orbit": "direct, or nearly so", "least_direct_gap_with_spin_orbit_eV": 3.54}, "structure": {"cell": {"a": 10.513, "b": 6.061, "c": 5.11}, "sites": [["Li", "4a", 0, 0, 0], ["Li", "4c", 0.0746, 0.25, 0.4566], ["U", "4c", 0.262, 0.25, 0.0114], ["O", "4c", 0.1033, 0.25, 0.8212], ["O", "4c", 0.413, 0.25, 0.2201], ["O", "8d", 0.1636, 0.0142, 0.2653]], "relaxed_in": "r²SCAN", "starting_structure": "a measured one from the Crystallography Open Database"}, "ground_state": {"method": "r²SCAN", "program": "dft", "energy_above_hull_meV_per_atom": 0, "band_gap_eV": 2.36, "band_gap_with_spin_orbit_eV": 1.95, "magnetic_order": "none"}, "run_times": {"this_property": ["HSE06 single point with band energies, 2 runs (28 atoms): 2.7 min (18 k-points, bands at 4 k-points) and 3.1 min (32 k-points, bands at 2 k-points) on 16 vCPUs (Intel Xeon).", "HSE06+SOC single point with band energies (28 atoms, 18 k-points, bands at 4 k-points): 9.2 min on 32 vCPUs (AMD EPYC).", "Together these used 6.4 vCPU-hours."]}}